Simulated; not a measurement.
{"formula": "Li2PbGeS4", "space_group": "I-42m", "property": "relaxed structure and ground state", "method": {"name": "AM05", "program": "VASP 6.6.1", "in_general": "The crystal is relaxed with density functional theory in VASP, a plane-wave PAW code, using AM05, a GGA functional, with spin. DFT starts from a learned potential's guess (PET-MAD or PET-OMat) where that lies near the starting structure, and from the starting structure too where the guess goes far. A few collinear magnetic orders are tried wherever a moment survives, and the relaxation keeps the starting symmetry unless such an order lowers it. All this is at 0 K, for perfectly ordered crystals, without zero-point energy, spin–orbit coupling, a Hubbard U or long-range dispersion forces. VASP gives the energies, forces and stresses, and our own optimiser moves the atoms and the cell, with the stress corrected for the finite cutoff.", "caveats": ["Spin–orbit coupling, which is left out, may narrow this gap. In our tests on 186 insulators with lead, pooled over methods from PBE and r²SCAN to hybrids and G₀W₀, it took 0.3 eV off the gap in the median, and up to 1.4."]}, "values": {"volume_Å3_per_atom": 20.58, "density_g_per_cm3": 4.26, "band_gap_eV": 2.22, "least_direct_gap_eV": 2.28, "magnetic_order": "none"}, "structure": {"cell": {"a": 6.518, "c": 7.751}, "sites": [["Li", "4d", 0, 0.5, 0.25], ["Pb", "2a", 0, 0, 0], ["Ge", "2b", 0, 0, 0.5], ["S", "8i", 0.1972, 0.1972, 0.3358]], "relaxed_in": "AM05", "starting_structure": "a measured one from the Crystallography Open Database", "before_relaxation": {"space_group": "I-42m", "cell": {"a": 6.522, "c": 7.76}, "sites": [["Li", "4d", 0, 0.5, 0.25], ["Pb", "2a", 0, 0, 0], ["Ge", "2b", 0, 0, 0.5], ["S", "8i", 0.197, 0.197, 0.3376]]}}, "measured": ["Measured at an unlisted temperature: a = 6.522 Å and c = 7.760 Å (Aitken et al., Chemistry of Materials, 2001; COD 4002652). The relaxed volume is 0.2% smaller. In the measured cell, the relaxed fractional coordinates put every atom within 0.02 Å of its measured place."], "notes_on_the_results": {"notes": ["Relaxed Li₂PbGeS₄: space group I-42m, 8 atoms in the primitive cell, 20.58 Å³ per atom, 4.26 g/cm³", "Neighbours: Li has 4 S at 2.45 Å [LiS₄, with angles of 94 and 148°]. Pb has 8 S (4 at 3.07 and 4 at 3.17 Å) [PbS₈ triangular dodecahedron]. Ge has 4 S at 2.22 Å [GeS₄ tetrahedron]. S has 1 Ge at 2.22 Å, 2 Li at 2.45 Å and 2 Pb at 3.07 and 3.17 Å. The shortest Li–Pb distance is 3.79 Å, Li–Ge 3.79 Å, Li–Li 3.88 Å and Pb–Ge 3.88 Å.", "Elemental S couldn't be calculated in AM05, so there is no formation energy.", "Magnetism: no moments survive from a start with parallel spins.", "Band gap (AM05): 2.22 eV, indirect, from the zone-boundary point k = (0, 0, 1) to a point near k = (0.29, 0.29, 0.56). The least direct gap is 2.28 eV, at a point near k = (0.7, 0, 0.17). Spin–orbit coupling, which is left out, may narrow this gap. In our tests on 186 insulators with lead, pooled over methods from PBE and r²SCAN to hybrids and G₀W₀, it took 0.3 eV off the gap in the median, and up to 1.4. Here k is in the reciprocal axes of the conventional cell."]}, "run_times": {"this_calculation": ["The learned potential PET-MAD, first guess at the structure, which DFT may not use (8 atoms): 10 s on 4 vCPUs (Intel Xeon).", "VASP, AM05 single point (8 atoms, 3×3×3 k-mesh, spin-polarised, light settings): 16 s on 16 vCPUs (Intel Xeon).", "The learned potential PET-OMat, finite-difference Hessian to precondition DFT's relaxation, 2 runs (8 atoms): 11 s each on 4 vCPUs (AMD EPYC).", "VASP, AM05 relaxation, 2 runs (8 atoms): 43 s (3×3×3 k-mesh, 4 steps) and 90 s (5×5×5 k-mesh, 3 steps) on 16 vCPUs.", "VASP, AM05 single point with band energies (8 atoms, 75 k-points, bands at 124 k-points): 53 s on 16 vCPUs (Intel Xeon).", "Together these used 56 vCPU-minutes."]}}